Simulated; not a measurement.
{"formula": "Sc2Co2Ga", "space_group": "Immm", "property": "relaxed structure and formation energy", "method": {"name": "r²SCAN", "program": "dft", "known_error": "On magnetic metals in our tests, it missed measured formation enthalpies by 0.08 eV per atom and volumes by 2% on average. Its competing phases and elements may have used any of our builds. Put on one zero, their energies agreed within 0.13 meV per atom in nine of ten, but about one magnetic run in fifty ended in another state."}, "notes": ["A learned potential took the relaxation's first steps, and DFT finished it. No distortion of lower symmetry was looked for, except any that an order of spins or orbitals brings, so the crystal may be unstable against one.", "The hull is built from a list of measured and predicted phases of these elements, in the same method. Most of those were relaxed by a learned potential and then loosely by DFT, which in a few left the potential's cell as it was.", "In our tests the cohesive energies of 22 transition metals missed by 0.4 eV per atom on average, and a compound carries its elements' errors in proportion.", "The states at the Fermi level are averaged over about 0.1 eV.", "The formation energy is relative to hcp Sc (ferromagnetic in r²SCAN, unlike the real metal; the moments lower that metal by about 40 meV per Sc atom), ferromagnetic fcc Co (lower in r²SCAN than its usual form) and α-Ga.", "Our list of phases has no other structure of this formula, so none was compared.", "r²SCAN puts the magnetic metals Cr, Fe and Co too low in energy beside many of their compounds, so one that has been made can seem unstable, most of all where that element is among its competing phases. In our tests, the formation energies of CoSb, Co₂P, Zr₂Co, HfCo₂, FeGe, FeSi and Cr₃Si lay about 0.1 to 0.2 eV per atom above measured ones, but those of Pt's alloys with Cr or Fe (CrPt₃, FePt, FePt₃ and Fe₃Pt) lay about as far below.", "r²SCAN can give a metal moments that are too large, or that the real one lacks, and can choose the wrong order."], "values": {"formation_energy_eV_per_atom": -0.4, "energy_above_hull_meV_per_atom": 62, "cohesive_energy_eV_per_atom": 4.47, "band_gap_eV": 0.0, "states_at_fermi_level_per_eV_per_atom": 0.57, "unenhanced_sommerfeld_coefficient_mJ_per_K2_per_mol_of_atoms": 1.34, "density_g_per_cm3": 5.87, "volume_Å3_per_atom": 15.69, "magnetic_order": "antiferromagnetic", "kind_of_order_is_decided_in_this_method": true, "net_moment_μB_per_formula_unit": 0.0, "dimensions_of_bonding": 3, "is_polar": false, "nearest_neighbours_Å": {"Co–Co": 2.24, "Co–Ga": 2.48, "Sc–Co": 2.65}, "neighbours": {"Sc": "6 Co (2 at 2.65 and 4 at 2.79 Å), 4 Ga (2 at 3.00 and 2 at 3.01 Å) and 5 Sc (1 at 3.13 and 4 at 3.33 Å)", "Co": "1 Co at 2.24 Å, 2 Ga at 2.48 Å and 6 Sc (2 at 2.65 and 4 at 2.79 Å)", "Ga": "4 Co at 2.48 Å and 8 Sc (4 at 3.00 and 4 at 3.01 Å)"}, "lowest_mixture_of_other_formulas": [{"formula": "Sc2Co3Ga", "space_group": "P6_3/mmc", "share_of_atoms": 0.6, "formation_energy_eV_per_atom": -0.416, "structure_is_from": "OQMD"}, {"formula": "Sc2CoGa", "space_group": "P4/mmm", "share_of_atoms": 0.4, "formation_energy_eV_per_atom": -0.531, "structure_is_from": "Alexandria"}], "energy_above_that_mixture_meV_per_atom": 62}, "structure": {"cell": {"a": 4.039, "b": 5.122, "c": 7.586}, "sites": [["Sc", "4i", 0, 0, 0.2934], ["Co", "4g", 0, 0.2814, 0], ["Ga", "2b", 0, 0.5, 0.5]], "relaxed_in": "r²SCAN", "before_relaxation": {"source": "a calculated one, made by putting other elements into a structure from the Materials Project or the Crystallography Open Database and relaxing it with the learned potential PET-OMat", "space_group": "Immm", "cell": {"a": 4.018, "b": 5.201, "c": 7.571}, "sites": [["Sc", "4i", 0, 0, 0.2938], ["Co", "4g", 0, 0.2805, 0], ["Ga", "2b", 0, 0.5, 0.5]]}}, "notes_on_the_results": {"notes": ["The relaxed crystal is itself among the listed phases, one built by analogy with a form of Y₂Co₂Ga."]}, "run_times": {"relaxation_and_ground_state": ["r²SCAN single point, 6 runs: from 7 s (5 atoms, 576 k-points, light settings) to 26 s (5 atoms, 1,152 k-points, spin-polarised) on 4 vCPUs (AMD EPYC), summing to 86 s.", "r²SCAN single point, 10 runs (spin-polarised): from 8 s (10 atoms, 288 k-points, light settings) to 33 s (20 atoms, 288 k-points) on 16 vCPUs (AMD EPYC), summing to 2.7 min.", "r²SCAN relaxation, 3 runs (spin-polarised, 5 steps): from 10 s (5 atoms, 576 k-points) to 63 s (20 atoms, 288 k-points) on 16 vCPUs (AMD EPYC), summing to 98 s.", "r²SCAN single point, 2 runs (spin-polarised, light settings): 55 s (10 atoms, 288 k-points) and 89 s (5 atoms, 576 k-points) on 4 vCPUs (AMD EPYC).", "r²SCAN single point (10 atoms, 288 k-points, spin-polarised, light settings): 20 s on 16 vCPUs (AMD EPYC).", "r²SCAN single point with band energies (20 atoms, 288 k-points, bands at 160 k-points, spin-polarised): 75 s on 16 vCPUs (AMD EPYC).", "Together these used 1.8 vCPU-hours."]}}